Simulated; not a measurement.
{"formula": "WMo3Te2Se6", "space_group": "P-6m2", "property": "refractive index and optical absorption", "method": {"name": "r²SCAN+rVV10 by independent particles, moved to HSE06's gap, without excitons, local fields, phonons or spin–orbit coupling", "program": "dft", "known_error": "In our tests on 54 crystals with direct gaps over 1.2 eV, it missed the refractive index measured below the gap by 3% on average, while Abbe numbers were about a quarter too high, and absorption near the edge was often only half the measured."}, "notes": ["Local fields would lower the index and the absorption most for light polarised perpendicular to its layers. In our tests on four layered semiconductors, that index less the one within the layers was 0.2 to 0.6 too high, so a large birefringence may be half the real one, and a small one many times too small or of the wrong sign. If p, d or f levels of W and Te form a band edge, spin–orbit coupling mixes them, which can brighten a weak or forbidden transition, though not one that parity forbids, and can shrink the spread between polarisations.", "The remaining notes are on the crystal's structure and ground state.", "Without spin–orbit coupling, a narrow gap in r²SCAN+rVV10 of a compound of Sb, Te, Hg or Tl can be too wide as well as too narrow."], "caution": "Some of these results are doubtful; see the notes after them.", "structure": {"cell": {"a": 3.358, "c": 26.789}, "sites": [["W", "1a", 0, 0, 0], ["Mo", "1b", 0, 0, 0.5], ["Mo", "2h", "1/3", "2/3", 0.2431], ["Te", "2h", "1/3", "2/3", 0.4303], ["Se", "2g", 0, 0, 0.1819], ["Se", "2g", 0, 0, 0.3043], ["Se", "2h", "1/3", "2/3", 0.0614]], "relaxed_in": "r²SCAN+rVV10", "starting_structure": "a calculated one from the Alexandria database"}, "values": {"refractive_index_at_long_wavelengths": 3.71, "electronic_permittivity": 13.8, "refractive_index_at_589_nm": 4.51, "refractive_index_at_589_nm_by_polarisation": {"across c": 4.92, "along c": 3.64}, "birefringence_at_long_wavelengths": 0.782, "birefringence_at_589_nm": 1.281, "abbe_number": null, "onset_of_direct_absorption_at_1_per_μm_eV": 1.48, "onset_above_band_gap_eV": 0.58, "onset_of_direct_absorption_at_10_per_μm_eV": 1.78, "direct_absorption_at_589_nm_per_μm": 24, "efficiency_of_an_ideal_solar_cell_0.5_μm_thick_by_direct_absorption_percent": 17.2}, "ground_state": {"method": "r²SCAN+rVV10", "program": "dft", "energy_above_hull_meV_per_atom": 24, "magnetic_order": "none"}, "notes_on_the_results": {"notes": ["Every transition is moved up by 0.29 eV, which makes the least direct gap 1.05 eV, as in HSE06. The band gap in HSE06 is 0.89 eV, and without phonons nothing is absorbed between the two.", "The transition across r²SCAN+rVV10's least direct gap, at K, is weak: its Kane energy 2|p|²/m is 0.02 eV, as a mean over polarisations (0.03 across c and 0.00 along c). That is summed over the 2 transitions within about 0.03 eV of the lowest. The first transition at that point whose mean Kane energy is 1 eV or more lies 0.70 eV higher.", "Direct absorption that is under 1 per μm, but can still matter in a thick piece, begins at the least direct gap of 1.05 eV.", "Some polarisation reaches 1 per μm at 1.47 eV, and at 1.76 eV all of them do, a spread of 0.29 eV. By axis, it is first reached at 1.47 eV across c and 1.76 eV along c.", "Up to 8 eV, the mean ε₂, smoothed by 0.1 eV, has peaks of 16 at 2.9 eV and 16 at 4.8 eV.", "Light of 589 nm lies above the direct gap, so the index there is the real part of a complex one, which we haven't tested and which can change fast with the wavelength. The mean index rises by 0.2519 from 656 to 486 nm, for an Abbe number of 13.8, which doesn't count, since the crystal absorbs at or near those wavelengths.", "Sunlight (AM1.5G) offers 52.1 mA/cm² above the band gap of 0.89 eV, of which a film 500 nm thick on a mirror, with no reflection at its front, absorbs 31.5 by direct transitions. With only the radiative loss of a perfect absorber with that gap, a film's efficiency would be 17.2%.", "Spin–orbit coupling, which is left out, narrows the least direct gap by 0.19 eV, and may move the onsets by as much.", "The onsets share the error of HSE06's gap. In our tests on 27 semiconductors to which it gave under 1 eV, HSE06 missed the measured gap by 0.2 eV on average.", "The remaining notes are on the crystal's structure and ground state.", "The crystal's relaxation began in space group P3m1 with 12 atoms in the primitive cell, and ended within 0.03 Å of the higher symmetry of space group P-6m2.", "Learned potentials relaxed some other structures of this formula and put them higher, and DFT didn't calculate them, so one may still be lower."]}, "run_times": {"this_property": ["HSE06 single point with band energies (12 atoms, 64 k-points, bands at 5 k-points): 44 s on 16 vCPUs (AMD EPYC).", "HSE06 single point (12 atoms, 64 k-points): 35 s on 16 vCPUs (AMD EPYC).", "r²SCAN+rVV10 single point with independent-particle optics (12 atoms, 242 k-points, 162 bands, k·p interpolation between the k-points): 1.8 min on 4 vCPUs (AMD EPYC).", "r²SCAN+rVV10 single point with independent-particle optics (12 atoms, 242 k-points, 1 k-point for the optics, 38 empty bands): 78 s on 4 vCPUs (AMD EPYC).", "Together these used 33 vCPU-minutes."]}}